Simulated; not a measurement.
{"formula": "TbCuPb", "space_group": "P6_3mc", "property": "Seebeck coefficient against doping and temperature", "of": {"carriers": "holes"}, "method": {"name": "Boltzmann equation at a constant relaxation time, on r²SCAN's bands with spin–orbit coupling", "program": "VASP 6.6.1 and BoltzTraP2 26.3.1", "known_error": "In our tests on six undoped semimetals at 300 K, it had the wrong sign in four, and missed the measured coefficients by 9 to 177 μV/K. In later tests with our DFT code on ScAs and WSi₂, whose bands overlap by over 1 eV, it had the right signs, and missed their small coefficients by up to 7 μV/K. Our only test on a doped crystal whose bands overlap by over 0.1 eV in r²SCAN was Cu₃SbSe₄, which is really a semiconductor, and there it missed measured coefficients by up to 340 μV/K."}, "notes": ["The bands are VASP's, with its own PAW files, since our DFT code can't give spin–orbit coupling with the PAW files that we made to hold 4f in the core. So their gap without the coupling can differ from the ground state's.", "Each mass is that of one parabolic band with as many holes and the same conductivity or Seebeck coefficient. Those are of the holes alone, and count the undoped crystal's own among them.", "The values without an axis are for grains of all orientations side by side.", "While one sign of carrier conducts, the coefficient depends on how the relaxation time changes with energy, and not on its length. The second set of values has scattering in proportion to the density of states, which in doped crystals missed measurements by more, nearly always falling short, and sometimes had the wrong sign. Among undoped semimetals it had the measured sign in CoSi, NbP, NbAs, TaAs and ScAs, but on r²SCAN's bands not in Fe₂VAl.", "Doping only moves the Fermi level in the static crystal's bands, which is crude at 10²¹ per cm³. Phonon drag and polarons are left out, and whether the crystal can be so doped or so heated isn't calculated.", "The remaining notes are on the crystal's structure and ground state.", "A real form can lie above another if it is made at high pressure or temperature. DFT can also misrank two forms, as r²SCAN puts rutile above anatase, and hcp Co above bcc.", "Tb is calculated as trivalent, with its 4f electrons held in the core, so their moment and levels are left out. Its PAW file is pslibrary's, regenerated with an added f projector that was set by agreement with VASP.", "The ground state's values with spin–orbit coupling are our DFT code's without it, plus the changes that VASP finds in r²SCAN, since our DFT code can't add it with our PAW files that hold 4f electrons in the core."], "caution": "Some of these results are doubtful; see the notes after them.", "structure": {"cell": {"a": 4.58, "c": 7.401}, "sites": [["Tb", "2a", 0, 0, 0], ["Cu", "2b", "1/3", "2/3", 0.1707], ["Pb", "2b", "1/3", "2/3", 0.7696]], "relaxed_in": "r²SCAN", "starting_structure": "a calculated one from the Materials Project"}, "values": {"net_doping_per_cm3": [1e+18, 1e+19, 1e+20, 1e+21], "seebeck_coefficient_microvolt_per_K": {"300 K": [-16, -16, -16, 6], "600 K": [-28, -28, -27, 13], "900 K": [-34, -34, -32, 15]}, "seebeck_coefficient_with_scattering_by_density_of_states_microvolt_per_K": {"300 K": [9, 9, 9, -27], "600 K": [24, 24, 25, -28], "900 K": [28, 28, 26, -20]}, "seebeck_coefficient_by_axis_microvolt_per_K": {"a": {"300 K": [-15, -15, -15, 1], "600 K": [-26, -26, -25, 4], "900 K": [-32, -32, -30, 5]}, "c": {"300 K": [-22, -22, -20, 26], "600 K": [-39, -39, -34, 47], "900 K": [-46, -45, -38, 56]}}, "conductivity_over_relaxation_time_1e18_per_ohm_m_s": {"300 K": [68, 68, 65, 58], "600 K": [68, 68, 66, 58], "900 K": [69, 69, 67, 61]}, "conductivity_over_relaxation_time_by_axis_1e18_per_ohm_m_s": {"a": {"300 K": [87, 87, 84, 69], "600 K": [87, 86, 84, 70], "900 K": [87, 86, 84, 73]}, "c": {"300 K": [30, 30, 29, 35], "600 K": [32, 31, 30, 36], "900 K": [34, 34, 33, 38]}}, "undoped_seebeck_coefficient_microvolt_per_K": {"300 K": -16, "600 K": -28, "900 K": -34}, "undoped_seebeck_coefficient_with_scattering_by_density_of_states_microvolt_per_K": {"300 K": 9, "600 K": 24, "900 K": 28}, "undoped_seebeck_coefficient_by_axis_microvolt_per_K": {"a": {"300 K": -15, "600 K": -26, "900 K": -32}, "c": {"300 K": -22, "600 K": -39, "900 K": -46}}, "undoped_conductivity_over_relaxation_time_1e18_per_ohm_m_s": {"300 K": 68, "600 K": 68, "900 K": 69}, "undoped_conductivity_over_relaxation_time_by_axis_1e18_per_ohm_m_s": {"a": {"300 K": 87, "600 K": 87, "900 K": 87}, "c": {"300 K": 30, "600 K": 32, "900 K": 34}}, "undoped_carriers_of_each_sign_per_cm3": {"300 K": 3.8e+20, "600 K": 4.1e+20, "900 K": 4.7e+20}, "fermi_level_below_the_valence_band_top_eV": {"300 K": [0.78, 0.78, 0.8, 1.07], "600 K": [0.79, 0.79, 0.81, 1.05], "900 K": [0.81, 0.81, 0.83, 1.04]}, "conductivity_mass_in_electron_masses": {"300 K": [0.27, 0.27, 0.27, 0.49], "600 K": [0.28, 0.28, 0.29, 0.49], "900 K": [0.31, 0.31, 0.32, 0.5]}, "seebeck_mass_in_electron_masses": {"300 K": [0.24, 0.24, 0.25, 0.19], "600 K": [0.24, 0.24, 0.24, 0.29], "900 K": [0.25, 0.25, 0.25, 0.37]}, "highest_power_factor_over_relaxation_time_1e10_W_per_m_K2_s": {"300 K": 0.18, "600 K": 0.93, "900 K": 1.4}, "doping_at_that_power_factor_per_cm3": {"300 K": 1e+21, "600 K": 1e+21, "900 K": 1e+21}, "seebeck_coefficient_at_that_power_factor_microvolt_per_K": {"300 K": 6, "600 K": 13, "900 K": 15}, "overlap_of_these_bands_eV": 0.94}, "ground_state": {"method": "r²SCAN", "program": "our DFT code", "energy_above_hull_meV_per_atom": 27, "magnetic_order_without_4f_moments": "none"}, "notes_on_the_results": {"notes": ["The undoped crystal's own electrons and holes change the coefficient by 10 μV/K or more up to 10²⁰ per cm³ at 300 K, up to 10²⁰ at 600 K and up to 10²¹ at 900 K, and the second set's often at heavier doping and lower temperature too. Those values, of which some even have their sign reversed, hang on the overlap, and on giving electrons and holes the same relaxation time. r²SCAN can close a real gap. In our DFT code and without spin–orbit coupling, HSE06 gives these bands no gap.", "The bands have an overlap of 0.94 eV, against an overlap of 0.92 eV without spin–orbit coupling. A narrow gap or an overlap can change much with the method, and these results with it. The 4f electrons of Tb are held in the core. That leaves out their moments, which would scatter the carriers, and their levels, which may lie in the gap and trap them.", "Within 0.3 eV of their top, the valence bands have maxima at a point near k = (0, 0, 0.17) (2 valleys). Here k is in the reciprocal axes of the conventional cell. Valleys with a barrier of under 15 meV between them count as one.", "BoltzTraP2 interpolated the bands from 666 k-points that symmetry leaves distinct, and misses further points in and around the overlap by about 2 meV.", "If the real crystal has a gap, even HSE06 may leave it too narrow or closed, since the structure was relaxed without one, which can move the bonds that set it.", "The undoped values hang on the overlap, and the coefficient above all on the assumption that electrons and holes have the same relaxation time. At 300, 600 and 900 K the two sets disagree even in its sign, so the bands alone don't settle it.", "The highest power factor is sought among the dopings of 10¹⁷ to 10²¹ per cm³ that give the coefficient the carriers' own sign, and leave the Fermi level within 0.5 eV of the overlap. At 300, 600 and 900 K it is still rising at one of those limits. At 300, 600 and 900 K its coefficient is under 100 μV/K in size, so the carriers' own conduction of heat would leave a poor thermoelectric.", "The remaining notes are on the crystal's structure and ground state.", "The crystal lies 27 meV per atom above another structure of this formula, one built by analogy with a form of TbAuPb, in space group F-43m."]}, "run_times": {"this_property": ["VASP, r²SCAN single point, 2 runs (6 atoms): 44 s (48 k-points, light settings) and 2.2 min (486 k-points) on 4 vCPUs.", "VASP, r²SCAN single point with band energies (6 atoms, 486 k-points, bands at 90 k-points): 1.7 min on 16 vCPUs (AMD EPYC).", "VASP, r²SCAN+SOC single point with band energies, 4 runs (6 atoms, 486 k-points): from 16 min (bands at 30 k-points) to 48 min (bands at 182 k-points) on 16 vCPUs (AMD EPYC), summing to 2.0 h.", "BoltzTraP2, band interpolation and Boltzmann transport (6 atoms, 22 bands, 666 irreducible k-points): 34 s on 4 vCPUs (Intel Xeon).", "BoltzTraP2, band interpolation and search for valleys (6 atoms, 22 bands, 666 irreducible k-points): 24 s on 4 vCPUs (Intel Xeon).", "Together these used 33 vCPU-hours."]}}